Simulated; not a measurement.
{"formula": "Ti6PdBi", "space_group": "Pm-3", "property": "magnetic ground state among collinear orders", "method": {"name": "r²SCAN", "program": "dft", "known_error": "On metals with no moment on V to Ni or in an f shell in our tests, it told rightly whether a magnet has a net moment or is an antiferromagnet in 4 of 7, gave moments to 7 of 18 that have no magnetic order, and made weak magnets' moments several times too large. Its competing phases and elements may have used any of our builds. Put on one zero, their energies agreed within 0.13 meV per atom in nine of ten, but about one magnetic run in fifty ended in another state."}, "notes": ["The moments are spins alone, and a site's is that within a sphere whose radius is about 0.4 of its atom's shortest bond.", "The values with spin–orbit coupling rest on a further run, with no atom moved and the spins started along c. All the others leave it out."], "caution": "Some of these results are doubtful; see the notes after them.", "values": {"magnetic_order": "antiferromagnetic", "kind_of_order_is_decided_in_this_method": false, "net_moment_μB_per_formula_unit": 0.0, "site_moments_μB": {"Ti": [0.28, -0.28]}, "with_spin_orbit": {"sizes_of_spin_moments_μB": {"Ti": 0.3}}, "without_it_on_the_same_k_points": {"sizes_of_spin_moments_μB": {"Ti": 0.29}}, "list_of_orders": [{"order": "spins opposed in all of the Ti–Ti pairs at 2.70 Å (0.3 μB on only 1/3 of the Ti)", "energy_meV_per_magnetic_atom": -1.6}, {"order": "the ground state's order (spins opposed in all of the Ti–Ti pairs at 2.70 Å and half at 3.16 Å)", "energy_meV_per_magnetic_atom": -1.5}, {"order": "no moments", "energy_meV_per_magnetic_atom": 0}]}, "structure": {"cell": {"a": 5.168}, "sites": [["Ti", "6f", 0.2385, 0, 0.5], ["Pd", "1a", 0, 0, 0], ["Bi", "1b", 0.5, 0.5, 0.5]], "relaxed_in": "r²SCAN", "starting_structure": "a calculated one from the Open Quantum Materials Database"}, "ground_state": {"method": "r²SCAN", "program": "dft", "energy_above_hull_meV_per_atom": 18}, "notes_on_the_results": {"notes": ["By their coarse meshes of k-points, the list's energies can be several meV off.", "The magnetic order is undecided, since the lowest states are too close to rank with confidence. The values are for one of them. Spins are parallel out to 2.47 Å, and opposed in all of the Ti–Ti pairs at 2.70 Å and in half at 3.17 Å. The spins form (111) layers 1.6 Å apart, two up and two down. Only some starts reach its moments, and DFT often gives such a metal moments that the real one lacks, so this one's may not be real.", "This is the lowest state found from 11 collinear starts. The list's distances and energies, per Ti, are from rougher runs with fewer k-points, on the structure relaxed from parallel spins. With the two compared states relaxed and with the full k-points, this state lies 1.8 meV per Ti below the state without moments. The order that is lowest in the list has no final run to set against this one, so the pattern of the opposed spins is in doubt."]}}